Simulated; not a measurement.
{"formula": "Cu3Mg2SbO6", "space_group": "R-3c", "property": "orbital make-up of the electronic states", "method": {"name": "r²SCAN, with Löwdin's projections of the states", "program": "our DFT code", "known_error": "In our tests on 61 crystals, our DFT code and VASP agreed within 0.05 eV on a centre and 1 point on a share nine times in ten, but another choice of orbitals often changes a share by 10 to 60% of itself, and typically moves a centre by 0.1 eV, or by 0.3 for an early metal's d and 0.7 for a metal's p."}, "notes": ["Our DFT code projects the states on free atoms' orbitals, made orthogonal by Löwdin's method, and our own script averages over energy, so counts and shares are approximate.", "A shell's centre is the mean energy of the middle 80% of its filled states, over all its element's atoms, and its marks are the means around their 10% and 90% points. Its count includes its share of the bonds, so a formally empty shell has one too.", "What a shell has below the lowest energy that is counted, as in the 2s bands of N, O and F, is left out, so its count can be short.", "Energies are from the valence-band top, and states are counted down to −12 eV, or −17 for Sb 5s. A shell may have gaps between its marks, so its centre is a mean and needn't be a level. Weight in a distant band can pull a mark far out, and the centre too.", "The shares of the highest filled and the lowest empty state are means over any states that are degenerate with them. Those within 0.3 eV can differ, since a flatter band nearby can outweigh that state.", "These states are calculated without spin–orbit coupling, which would split Sb 5p.", "The remaining notes are on the crystal's structure and ground state.", "r²SCAN puts Cu's and Ag's filled d levels too high, so such a compound's gap is typically 0.8 to 1.5 eV too narrow, and can close."], "caution": "Some of these results are doubtful; see the notes after them.", "structure": {"cell": {"a": 5.351, "c": 34.383}, "sites": [["Cu", "18e", 0.3482, 0, 0.25], ["Mg", "12c", 0, 0, 0.1671], ["Sb", "6b", 0, 0, 0], ["O", "36f", 0.0012, 0.3203, 0.5299]], "relaxed_in": "r²SCAN", "starting_structure": "a calculated one from the Open Quantum Materials Database"}, "values": {"filled_shells": {"Cu 3d": {"electrons_per_atom": 9.6, "centre_eV": -1.43, "lower_mark_eV": -3.4, "upper_mark_eV": -0.7}, "Sb 5s": {"electrons_per_atom": 0.7, "centre_eV": -9.89, "lower_mark_eV": -10.0, "upper_mark_eV": -6.6}, "Sb 5p": {"electrons_per_atom": 1.1, "centre_eV": -6.73, "lower_mark_eV": -7.4, "upper_mark_eV": -4.1}, "O 2p": {"electrons_per_atom": 5.2, "centre_eV": -4.72, "lower_mark_eV": -7.1, "upper_mark_eV": -2.5}}, "shares_within_0.3_eV_of_the_valence_band_top_percent": {"Cu 3d": 74, "O 2p": 14, "the rest": 12}, "shares_within_0.3_eV_of_the_conduction_band_bottom_percent": {"Cu 3d": 25, "O 2p": 16, "Sb 5s": 12, "the rest": 46}, "shares_of_the_highest_filled_state_percent": {"Cu 3d": 72, "O 2p": 17, "the rest": 11}, "shares_of_the_lowest_empty_state_percent": {"Cu 3d": 28, "O 2p": 13, "Sb 5s": 11, "the rest": 48}}, "ground_state": {"method": "r²SCAN", "program": "our DFT code", "energy_above_hull_meV_per_atom": 0, "magnetic_order": "none"}, "notes_on_the_results": {"notes": ["The rest of the states lies in shells that aren't named, such as most elements' outer s, or in no orbital, as between the atoms. At the conduction-band bottom it is so large that the named shells are a poor description. Most metals' empty p shells aren't projected on, so their neighbours' counts and shares take in part of that weight."]}, "run_times": {"this_property": ["Our DFT code, r²SCAN single point with density of states (24 atoms, 6×6×6 k-mesh, 12×12×12 k-mesh for the density of states): 33 s on 16 vCPUs (AMD EPYC)."]}}